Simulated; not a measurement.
{"formula": "C20H26FNO2", "space_group": "P1", "property": "effective masses", "method": {"name": "r²SCAN+rVV10 without spin–orbit coupling or phonons, as the bare bands' conductivity masses, averaged over each edge's carriers at 300 K", "program": "The DFT code and BoltzTraP2 26.3.1"}, "notes": ["A carrier's mass is the harmonic mean over directions.", "The distance to the next band is the least at one k-point, among the states within 0.1 eV of the edge.", "A density-of-states mass gives the effective density of states at 300 K, and can lie under the conductivity mass where a band isn't parabolic.", "Values are capped at 50 mₑ. A heavier mass is only rough, and the interpolation's noise can make it far too light.", "Coordinates of k are in the reciprocal axes of the conventional cell.", "The remaining notes are on the crystal's structure and ground state.", "In a crystal of molecules, the gap in r²SCAN+rVV10 was typically 35 to 45% narrower than by G₀W₀ in our tests."], "values": {"electron_mass_mₑ": 11, "electron_masses_by_direction_mₑ": {"at 3° from [101]": 4.1, "at 4° from the normal to the ac plane": 36, "at 23° from [10−1]": "over 50"}, "electron_density_of_states_mass_mₑ": 11, "effective_density_of_conduction_states_at_300_K_per_cm3": 9e+20, "conduction_bottom_at": "zone-boundary point k = (0.5, −0.5, 0)", "distance_to_the_next_conduction_band_eV": 0.39, "hole_mass_mₑ": "over 50", "hole_masses_by_direction_mₑ": {"at 19° from the normal to the ab plane": 32, "at 14° from the normal to the ac plane": "over 50", "at 16° from a": "over 50"}, "hole_density_of_states_mass_mₑ": 18, "effective_density_of_valence_states_at_300_K_per_cm3": 1.9e+21, "valence_top_at": "near k = (0.36, −0.2, 0.04)", "distance_to_the_next_valence_band_eV": 0.25}, "structure": {"cell": {"a": 6.221, "b": 8.515, "c": 9.247, "alpha": 111.9, "beta": 103.56, "gamma": 96.55}, "sites": [["C", "1a", 0, 0, 0], ["C", "1a", 0.0094, 0.4787, 0.9055], ["C", "1a", 0.0003, 0.044, 0.2839], ["C", "1a", 0.0508, 0.2928, 0.8679], ["C", "1a", 0.2824, 0.807, 0.5277], ["C", "1a", 0.4408, 0.41, 0.2796], ["C", "1a", 0.4894, 0.4005, 0.555], ["C", "1a", 0.5105, 0.9368, 0.6158], ["C", "1a", 0.5091, 0.9635, 0.899], ["C", "1a", 0.5851, 0.4331, 0.4439], ["C", "1a", 0.6226, 0.4208, 0.707], ["C", "1a", 0.6513, 0.92, 0.4982], ["C", "1a", 0.6345, 0.9144, 0.7697], ["C", "1a", 0.6323, 0.9523, 0.0569], ["C", "1a", 0.8207, 0.4903, 0.4906], ["C", "1a", 0.857, 0.4745, 0.7494], ["C", "1a", 0.8814, 0.0122, 0.8428], ["C", "1a", 0.8763, 0.059, 0.1286], ["C", "1a", 0.9123, 0.5345, 0.0415], ["C", "1a", 0.9563, 0.5104, 0.6416], ["H", "1a", 0.0093, 0.8639, 0.9699], ["H", "1a", -0.0309, 0.9086, 0.267], ["H", "1a", 0.1386, 0.5546, 0.6763], ["H", "1a", 0.1836, 0.0915, 0.3174], ["H", "1a", 0.1749, 0.0751, 0.047], ["H", "1a", 0.2001, 0.815, 0.4137], ["H", "1a", 0.1654, 0.8293, 0.6009], ["H", "1a", 0.2612, 0.3678, 0.2637], ["H", "1a", 0.3053, 0.6742, 0.498], ["H", "1a", 0.307, 0.3578, 0.5224], ["H", "1a", 0.3395, 0.879, 0.8483], ["H", "1a", 0.4875, 0.3141, 0.1816], ["H", "1a", 0.4774, 0.0677, 0.6563], ["H", "1a", 0.4659, 0.5306, 0.2631], ["H", "1a", 0.485, 0.0955, 0.9245], ["H", "1a", 0.5425, 0.3934, 0.7899], ["H", "1a", 0.5516, 0.924, 0.3859], ["H", "1a", 0.5395, 0.9958, 0.1466], ["H", "1a", 0.6421, 0.7768, 0.7326], ["H", "1a", 0.707, 0.7973, 0.464], ["H", "1a", 0.6354, 0.8167, 0.0342], ["H", "1a", 0.8026, 0.025, 0.5498], ["H", "1a", 0.8978, 0.5202, 0.4074], ["H", "1a", 0.8717, 0.1958, 0.1571], ["H", "1a", 0.9424, 0.1177, 0.3866], ["H", "1a", 0.9758, 0.9721, 0.7547], ["O", "1a", 0.2112, 0.2499, 0.8251], ["O", "1a", 0.8814, 0.1974, 0.8816], ["N", "1a", 0.8381, 0.5785, 0.1496], ["F", "1a", 0.218, 0.5895, 0.9534]], "relaxed_in": "r²SCAN+rVV10", "starting_structure": "a measured one from the Crystallography Open Database"}, "ground_state": {"method": "r²SCAN+rVV10", "program": "dft", "energy_above_hull_meV_per_atom": 165, "magnetic_order": "none"}, "notes_on_the_results": {"notes": ["Electrons, whose edge lies at the zone-boundary point k = (0.5, −0.5, 0): 4.14 mₑ at 3° from [101], 36.4 at 4° from the normal to the ac plane and 340 at 23° from [10−1], with a harmonic mean of 11.0. Their density-of-states mass, with all bands and valleys, is 10.9 mₑ. At the edge's own wavevector, the next band lies 0.53 eV higher. Among the states within 0.1 eV of the edge, that vertical distance falls to about 0.39 eV.", "The valence band comes within 0.02 eV of its top at the zone-boundary point k = (0.5, −0.5, 0) too.", "Holes, whose edge lies at a point near k = (0.36, −0.2, 0.04): 31.6 mₑ at 19° from the normal to the ab plane, 93 at 14° from the normal to the ac plane and 150 at 16° from a, with a harmonic mean of 61. Their band comes within 0.02 eV of that edge at the zone-boundary point k = (0.5, −0.5, 0), where the gap counts as direct. Their density-of-states mass, with all bands and valleys, is 18.2 mₑ. At the edge's own wavevector, the next band lies 0.35 eV lower. Among the states within 0.1 eV of the edge, that vertical distance falls to about 0.25 eV.", "The remaining notes are on the crystal's structure and ground state.", "Its volume ends 8% smaller than in the measured structure from which it began. The calculation leaves out thermal and zero-point expansion."], "on_the_method": {"known_error": "We have no test on crystals of molecules or on bands as narrow as its electrons' and holes', whose masses depend strongly on the functional, and whose real carriers often hop as small polarons."}}, "run_times": {"this_property": ["r²SCAN+rVV10 single point with band energies, 5 runs (50 atoms, 36 k-points): from 12 s (bands at 1 k-point) to 84 s (bands at 320 k-points) on 16 vCPUs (AMD EPYC), summing to 3.8 min.", "BoltzTraP2, band interpolation and Boltzmann transport (50 atoms, 4 bands, 345 irreducible k-points): 4 s on 4 vCPUs (AMD EPYC).", "Together these used 61 vCPU-minutes."]}}